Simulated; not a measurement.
{"formula": "HfO2", "space_group": "P4_2/nmc", "property": "a dopant's or impurity's charge states, levels and formation energy", "of": {"defect": "Zr on Hf's site"}, "series": ["Guests on Hf's site in HfO2 (P4_2/nmc)", "Zr on Hf's site in different crystals"], "results": {"r²SCAN": {"method": {"name": "r²SCAN supercell at one k-point, searched from several starting structures in PBEsol, corrected for its size, and set against HSE06's band edges", "program": "VASP 6.6.1 for the supercells and the alignment of the band edges, and our DFT code for the host's permittivities, gap in HSE06 and competing phases, with our own scripts for the search, the relaxations and the size correction", "known_error": "As it's run here, against 33 measured levels of 4d and 5d metals on a site (21 in Si or Ge), this method was 0.18 eV off on average, or 14% of the gap (35% at worst), and mostly too high, where guessing mid-gap is 26% off. Any that it didn't find in the gap (5) count as at its edge. That passed our mark. The tests of the method as it's run here weren't blind: the calculation, and our rules for which values count, were refined after results on those cases had been seen, though nothing was fitted to them. Formation energies were checked only for 8 interstitial 3d metals in Si, and were 0.43 eV (16%) from measured ones on average, and mostly too low.", "formation_energies": "They are VASP's, and aren't shifted to our DFT code's, since no repeat in that code gave one. Only one of the host's elements is set by our DFT code's formation energy of the host. VASP's PAW files here are lighter, and on 247 binary compounds such files' formation energies differed from our DFT code's by 2% on average, but by up to 0.6 eV an ion in oxides."}, "values": {"stable_charges": null, "transition_levels": null, "formation_energy_with_fermi_level_at_valence_band_top_eV": null, "formation_energy_with_fermi_level_in_mid_gap_eV": null}}, "HSE06": {"method": {"name": "HSE06 supercell at one k-point, with the atoms relaxed from where r²SCAN left them after a search in PBEsol, and corrected for its size", "program": "Our DFT code, after the semilocal runs in VASP 6.6.1, with our own scripts for the search, the relaxations and the size correction", "known_error": "As it's run here, against 33 measured levels of 4d and 5d metals on a site (21 in Si or Ge), this method was 0.12 eV off on average, or 10% of the gap (32% at worst), and mostly too high, where guessing mid-gap is 26% off. Any that it didn't find in the gap (6) count as at its edge. That passed our mark. The tests of the method as it's run here weren't blind: the calculation, and our rules for which values count, were refined after results on those cases had been seen, though nothing was fitted to them."}, "values": {"stable_charges": null, "transition_levels": null}}, "DD-RSH-CAM": {"method": {"name": "DD-RSH-CAM supercell at one k-point, with the atoms relaxed from where r²SCAN left them after a search in PBEsol, and corrected for its size", "program": "Our DFT code, after the semilocal runs in VASP 6.6.1, with our own scripts for the search, the relaxations and the size correction", "known_error": "As it's run here, against 31 measured levels of 4d and 5d metals on a site (21 in Si or Ge), this method was 0.17 eV off on average, or 13% of the gap (32% at worst), and mostly too high, where guessing mid-gap is 25% off. Any that it didn't find in the gap (6) count as at its edge. That passed our mark. It gave no value for 2 more. The tests of the method as it's run here weren't blind: the calculation, and our rules for which values count, were refined after results on those cases had been seen, though nothing was fitted to them."}, "values": {"stable_charges": null, "transition_levels": null}}}, "agreement": "No functional gave this defect settled charges or levels, so there are none to compare.", "explaining_quantities": {"about": "These are for the first supercell, and the charges that came out stable, except those whose energy is only an estimate. Each functional relaxes from the last one's structure, and stops once it's predicted to gain under 8 meV more (16 in r²SCAN, after its first step), so distances may be a few hundredths of an Å off its own minimum, or still the last one's. One k-point can split bonds that should be equal, by as much as 6% for a soft centre in a narrow gap, and so a splitting of that size doesn't show a real distortion. A guest's move off its site may be false too. Orbitals are Kohn–Sham ones at the supercell's one k-point, which misses the band edges, and count from that functional's own valence-band top with no correction for the cell's charge, so they aren't transition levels. The nearest atoms needn't all be bonded.", "host_band_edges_on_r²SCAN's_structure_with_the_mean_potentials_aligned": {"r²SCAN": {"valence_band_top_eV": 0.0, "conduction_band_bottom_eV": 5.25}, "HSE06": {"valence_band_top_eV": -0.68, "conduction_band_bottom_eV": 5.68}}, "r²SCAN": {"moments_and_shares": "within VASP's atomic spheres", "nearest_atoms_of_the_replaced_atom_Å": {"O": [2.05, 2.05, 2.05, 2.05, 2.39, 2.39, 2.39, 2.39]}, "by_charge": {"+2": {"is_settled": false, "nearest_atoms_Å": {"O": [2.02, 2.09, 2.1, 2.12, 2.15, 2.27, 2.3, 2.64]}, "guest_off_its_site_Å": 0.3, "largest_move_of_a_host_atom_Å": 1.21, "the_cell's_moment_μB": 0, "highest_filled_orbital": {"eV": 0.07, "percent_on_the_guest": 0}, "lowest_empty_orbital": {"eV": 4.11, "percent_on_the_guest": 2}}, "0": {"is_settled": false, "no_atom_moved_in_this_functional": true, "nearest_atoms_Å": {"O": [2.07, 2.07, 2.07, 2.07, 2.4, 2.4, 2.4, 2.41]}, "guest_off_its_site_Å": 0.0, "largest_move_of_a_host_atom_Å": 0.02, "the_cell's_moment_μB": 0, "highest_filled_orbital": {"eV": -0.07, "percent_on_the_guest": 0}, "lowest_empty_orbital": {"eV": 5.29, "percent_on_the_guest": 35}}, "-4": {"is_settled": false, "nearest_atoms_Å": {"O": [2.2, 2.21, 2.22, 2.38, 2.4, 2.51, 2.51, 2.84]}, "guest_off_its_site_Å": 0.4, "largest_move_of_a_host_atom_Å": 0.51, "the_cell's_moment_μB": 0, "highest_filled_orbital": {"eV": 4.02, "percent_on_the_guest": 38}, "lowest_empty_orbital": {"eV": 5.2, "percent_on_the_guest": 8}}}}, "HSE06": {"moments_and_shares": "Hirshfeld's and Voronoi's, in our DFT code", "nearest_atoms_of_the_replaced_atom_Å": {"O": [2.06, 2.06, 2.06, 2.07, 2.38, 2.38, 2.38, 2.38]}, "by_charge": {"+2": {"is_settled": false, "nearest_atoms_Å": {"O": [2.01, 2.09, 2.1, 2.11, 2.14, 2.25, 2.29, 2.61]}, "guest_off_its_site_Å": 0.3, "largest_move_of_a_host_atom_Å": 1.25, "the_cell's_moment_μB": 0, "highest_filled_orbital": {"eV": 0.09, "percent_on_the_guest": 0}, "lowest_empty_orbital": {"eV": 6.05, "percent_on_the_guest": 3}}, "0": {"is_settled": false, "nearest_atoms_Å": {"O": [2.06, 2.06, 2.07, 2.07, 2.37, 2.38, 2.38, 2.38]}, "guest_off_its_site_Å": 0.01, "largest_move_of_a_host_atom_Å": 0.01, "the_cell's_moment_μB": 0, "highest_filled_orbital": {"eV": -0.02, "percent_on_the_guest": 0}, "lowest_empty_orbital": {"eV": 6.5, "percent_on_the_guest": 20}}, "-4": {"is_settled": false, "nearest_atoms_Å": {"O": [2.2, 2.2, 2.22, 2.38, 2.4, 2.49, 2.51], "Hf": [2.82]}, "guest_off_its_site_Å": 0.41, "largest_move_of_a_host_atom_Å": 0.5, "the_cell's_moment_μB": 0, "highest_filled_orbital": {"eV": 4.42, "percent_on_the_guest": 33}, "lowest_empty_orbital": {"eV": 6.25, "percent_on_the_guest": 8}}}}}, "structure": {"host": {"relaxed_in": "r²SCAN", "relaxed_by": "our DFT code", "origin_choice": 2, "cell": {"a": 3.576, "c": 5.202}, "sites": [["Hf", "2a", 0.75, 0.25, 0.75], ["O", "4d", 0.25, 0.25, 0.0538]], "starting_structure": "a calculated one from the Materials Project"}, "defect_in_r²SCAN": {"supercell_vectors_Å": [[3.576, 7.153, -5.202], [3.576, 7.153, 5.202], [7.153, -3.576, -5.202]], "the_16_nearest_atoms_from_the_guest_by_charge_Å": {"+2, not settled": [["O", 1.65, 0.03, -1.16], ["O", -0.21, -1.81, 1.02], ["O", -2.09, 0.03, 0.15], ["O", -0.28, 1.82, 1.04], ["O", 1.54, 0.01, 1.5], ["O", -0.35, -1.54, -1.63], ["O", -0.37, 1.61, -1.61], ["O", -2.07, 0.03, 1.64], ["Hf", 3.42, 0.04, -0.09], ["Hf", 1.52, 1.79, 2.53], ["Hf", 1.47, -1.81, 2.57], ["Hf", 1.53, -1.72, -2.64], ["Hf", 1.46, 1.77, -2.66], ["Hf", -0.29, -3.55, -0.05], ["Hf", -0.39, 3.58, -0.03], ["Hf", -2.01, 1.93, 2.61]], "0, not settled": [["O", 0.0, -1.8, 1.02], ["O", 0.01, 1.8, 1.02], ["O", 1.8, 0.0, -1.02], ["O", -1.8, 0.0, -1.02], ["O", -1.79, 0.0, 1.59], ["O", 0.0, -1.79, -1.59], ["O", 0.0, 1.8, -1.59], ["O", 1.8, 0.0, 1.6], ["Hf", 3.58, 0.01, 0.01], ["Hf", -3.58, 0.0, 0.0], ["Hf", 0.0, -3.58, 0.0], ["Hf", 0.0, 3.59, 0.0], ["Hf", -1.79, -1.78, -2.6], ["Hf", -1.78, -1.79, 2.6], ["Hf", -1.79, 1.79, -2.61], ["Hf", 1.79, -1.79, -2.6]], "-4, not settled": [["O", -1.6, -0.29, -1.48], ["O", 0.55, 1.96, 0.86], ["O", 0.22, -2.05, 0.85], ["O", 1.94, -0.15, -1.37], ["O", -2.02, -0.42, 1.23], ["O", 2.16, -0.12, 1.27], ["O", 0.14, 1.73, -1.82], ["O", 0.24, -2.12, -1.88], ["Hf", -1.43, 1.48, 1.98], ["Hf", -3.32, -0.14, -0.36], ["Hf", -1.45, -1.97, 2.42], ["Hf", 1.88, 1.65, 2.4], ["Hf", 0.05, 3.45, -0.43], ["Hf", 1.96, -1.92, 2.21], ["Hf", -1.63, 1.58, -2.86], ["Hf", 3.69, -0.19, -0.37]]}}}, "notes": {"on all the methods": ["Charges from +2 to −4 were calculated, in a supercell of 60 atoms whose images lie 9.5 Å apart. There, at one mean-value k-point, away from Γ, VASP relaxed 29 defect structures with PBEsol, and then, with r²SCAN, the best at each charge that the defect held. A relaxation stops, often at its first step in the second functional, once it is predicted to gain under 4 meV more in the first or 8 meV in the second (16 after its first step), and that gain is counted. One that runs out of steps may have up to 50 meV left. The size correction (after Kumagai and Oba) uses a static permittivity of 17 to 175 by axis.", "An electron that might trap itself beside it wasn't sought.", "Every value leaves out spin–orbit coupling, which in r²SCAN hardly changes the host's gap.", "The host was relaxed with its symmetry kept. On a coarser k-mesh that both codes took, VASP's gap with the supercell's PAW files differs from our DFT code's in HSE06 by −0.059 eV (−0.9%), and in DD-RSH-CAM by −0.156 eV (−2.1%). The conduction-band bottom is set by our DFT code's gap, so depths below it from VASP's cells would change by as much against VASP's own.", "DD-RSH-CAM's share of exact exchange comes from the electronic permittivity in r²SCAN, and wasn't made self-consistent. Fitted to the screening in the random-phase approximation on r²SCAN's bands, its inverse range is 1.53 Å⁻¹.", "The search can miss a lower structure. In the quickest 59 settled defects of a random sample, twelve further random starting structures at each charge that they held lowered the least energy at some Fermi level by over 0.1 eV in 8, in r²SCAN's first supercell, and by up to 1.3 eV (26% of that gap). This record's search had no such random structures.", "To scale any error here, 0.1 eV is 1.6% of this crystal's gap in HSE06. The tests and other runs of ours that the methods' notes cite mostly used earlier builds of the programs."], "on r²SCAN": ["The band edges are HSE06's, by our DFT code, 6.4 eV apart, with the top placed by VASP. Aligned by the mean electrostatic potential, HSE06's valence-band top lies 0.68 eV below r²SCAN's, and its conduction-band bottom 0.43 eV above r²SCAN's, whose gap is 5.25 eV with the supercell's settings. Unless it is said below, a deep level stays put while those edges move, so its depth changes by that edge's shift.", "The defect's levels aren't settled, since at a charge of −2, −3 and −4 a rearrangement reached the far half of the cell. Started from the same rearrangement, the perfect supercell gains nothing that matters in PBEsol, so the rearrangement is the defect's own, and reaches too far for this cell.", "The study goes on without counting those runs of the defect, so none of the numbers below is settled. As the Fermi level rises through the gap, the defect's charge goes from +2 to 0, then −4. (+2/0) lies 1.16 eV above the valence-band top and 5.21 eV below the conduction-band bottom. It takes more than one electron at once (negative U), and there the charge +1 lies 0.57 eV higher. (0/−4) lies 5.49 eV above the valence-band top and 0.88 eV below the conduction-band bottom. It takes more than one electron at once (negative U), and there the charge −1 lies 0.24 eV higher, −2 lies 0.53 eV higher and −3 lies 0.28 eV higher.", "At a charge of 0, it has 8 O at 2.07 to 2.41 Å, where Hf had 8 O at 2.06 to 2.39 Å. At a charge of +2, it has 7 O at 2.02 to 2.30 Å, where Hf had 8 O at 2.06 to 2.39 Å (of which 1 O is now 2.64 Å away), and lies 0.3 Å off the site, and one O atom has moved 1.2 Å off its site, and two O have formed a bond of 1.49 Å. At a charge of −4, it has 7 O at 2.20 to 2.51 Å, where Hf had 8 O at 2.06 to 2.39 Å (of which 1 O is now 2.84 Å away), and lies 0.4 Å off the site.", "Formation energy, not settled: 0.28 eV with the Fermi level in mid-gap (−2.04 eV at the valence-band top and −3.24 eV at the conduction-band bottom), under the conditions of growth that favour the defect most, with chemical potentials, counted from the elements at 0 K, of −0.41 eV for Zr and −0.43 eV for Hf, in equilibrium with solid ZrO₂ from the Materials Project. Where the energy is below zero, the defect would form until it had moved the Fermi level.", "At a charge of −4 the defect can capture a hole from the valence-band top, which frees 5.21 eV. Its luminescence isn't settled, since its levels aren't, so these numbers are only for information. The atoms then move, by 1.8 amu^½ Å in mass-weighted distance, and give 0.71 eV to phonons, so the emission peaks at 4.50 eV. Of that relaxation, 0.38 eV is the correction for the cell's size, mostly for the ions' polarisation beyond it. The motion and its forces are only those within the cell. By the forces that set off that motion, the phonons' mean energy is 58 meV, and so the Huang–Rhys factor is 12. That makes the band 0.48 eV wide at half its height in the cold, and 0.53 eV at 300 K. The two states' parabolas cross 7.1 eV up, which is the classical barrier to capture without light. Any error in HSE06's gap passes into these energies. This capture is at the level (−3/−4), 5.21 eV above the valence-band top and 1.16 eV below the conduction-band bottom. That isn't among the levels above, since the state at a charge of −3 misses being stable by 0.28 eV where it comes nearest. In that state, with one unpaired electron and 81% of the atoms' spin on one Zr and one Hf, it has 7 O at 2.19 to 2.48 Å, where Hf had 8 O at 2.06 to 2.39 Å (of which 1 O is now 2.79 Å away), and lies 0.3 Å off the site.", "At a charge of −2, −3 and −4 at least one starting structure didn't settle, or moved atoms too far out for this cell, and is left out. Where Zr has a partly filled d or f shell, its levels are less sure, since r²SCAN misplaces such a shell. The search stops at a charge of −4, though the defect may have room for more electrons. So a level may be missing, and the formation energy too high where the Fermi level is high.", "These further numbers aren't settled. States at a charge of −2, −3 and −4 aren't counted, since a rearrangement reached the far half of the cell. If they are counted, then by r²SCAN's own states, at +2, +1, 0, −1, −2, −3 and −4, (0/−2) lies 1.04 eV below the conduction-band bottom, (−2/−4) lies 0.89 eV below the conduction-band bottom and the uncounted state at a charge of −3 misses being stable by 0.16 eV.", "The chemical potentials rest on energies at 0 K in r²SCAN, by our DFT code, of the elements, the host and any competing phases, each relaxed within its symmetry and searched for lower magnetic states in small cells. Those phases were picked from lists of known and predicted crystals by earlier calculations and learned potentials' estimates, so one may have been missed. Unmeasured cells that seem to be only the host with a little of the guest weren't counted.", "The formation energy depends only on the difference between the two chemical potentials, and other pairs may give the same.", "This Zr has no valence electron left to give once the defect's charge is 0, so at +2 the further holes are on the host's atoms.", "Only the nearest neighbours are listed, so longer bonds may be left out."], "on HSE06": ["The defect's levels aren't settled, since at a charge of −2, −3 and −4 a rearrangement reached the far half of the cell. Started from the same rearrangement, the perfect supercell gains nothing that matters in PBEsol, so the rearrangement is the defect's own, and reaches too far for this cell. The study goes on without counting those runs of the defect, so none of the numbers below is settled.", "Our DFT code then relaxed the perfect cell and eleven of the defect's structures in HSE06, on the same lattice. The perfect cell's atoms moved by up to 0.02 Å, which gained 0.04 eV, and the defect's structures were given the same moves beforehand. The valence-band top and the gap of 6.33 eV are HSE06's by our DFT code for the crystal's own cell, whose atoms were relaxed likewise, but on a k-mesh and with its symmetry kept. That narrowed the gap by 0.03 eV.", "At each structure's end our DFT code searched for a lower electronic state, with the net spin free. The atoms were held in that search, so it can miss a state that is lower only once they have moved. For the states that count it found none more than 0.03 eV lower.", "As the Fermi level rises through the gap, the defect's charge goes from +2 to 0, then −4. (+2/0) lies 1.35 eV above the valence-band top and 4.99 eV below the conduction-band bottom. It takes more than one electron at once (negative U), and there the charge +1 lies 0.83 eV higher. (0/−4) lies 5.61 eV above the valence-band top and 0.73 eV below the conduction-band bottom. It takes more than one electron at once (negative U), and there the charge −1 lies 0.19 eV higher, −2 lies 0.57 eV higher and −3 lies 0.19 eV higher.", "Counting from the valence-band top, the study from r²SCAN's energies, in HSE06's gap of 6.37 eV on r²SCAN's structure, has (+2/0) at 1.16 eV; (0/−4) at 5.49 eV.", "At a charge of 0, it has 8 O at 2.06 to 2.38 Å, where Hf had 8 O at 2.07 to 2.38 Å. At a charge of +2, it has 7 O at 2.01 to 2.29 Å, where Hf had 8 O at 2.07 to 2.38 Å (of which 1 O is now 2.61 Å away), and lies 0.3 Å off the site, and one O atom has moved 1.2 Å off its site, and two O have formed a bond of 1.43 Å. At a charge of −4, it has 7 O at 2.20 to 2.51 Å, where Hf had 8 O at 2.07 to 2.38 Å (of which 1 O is now 2.85 Å away), and lies 0.4 Å off the site.", "The defect's own relaxation in HSE06 gained 0.06 eV at +2, 0.06 eV at +1, 0.01 eV at 0, 0.01 eV at −1, 0.02 eV at −2, 0.20 eV at −3 and 0.05 eV at −4.", "At a charge of −4 the defect can capture a hole from the valence-band top, which frees 5.42 eV. Its luminescence isn't settled, since its levels aren't, so these numbers are only for information. The atoms then move, by 5.2 amu^½ Å in mass-weighted distance, and give 0.91 eV to phonons, so the emission peaks at 4.51 eV. Of that relaxation, 0.37 eV is the correction for the cell's size, mostly for the ions' polarisation beyond it. The motion and its forces are only those within the cell. By the forces that set off that motion, the phonons' mean energy is 50 meV, and so the Huang–Rhys factor is 18. That makes the band 0.50 eV wide at half its height in the cold, and 0.58 eV at 300 K. The two states' parabolas cross 5.6 eV up, which is the classical barrier to capture without light. Any error in HSE06's gap passes into these energies. This capture is at the level (−3/−4), 5.42 eV above the valence-band top and 0.91 eV below the conduction-band bottom. That isn't among the levels above, since the state at a charge of −3 misses being stable by 0.19 eV where it comes nearest. In that state, with one unpaired electron and 54% of the atoms' spin on one Zr, it has 7 O at 2.19 to 2.53 Å, where Hf had 8 O at 2.07 to 2.38 Å (of which 1 O is now 2.74 Å away), and lies 0.3 Å off the site.", "At a charge of −2, −3 and −4 at least one starting structure didn't settle, or moved atoms too far out for this cell, and is left out. Where Zr has a partly filled d or f shell, its levels are less sure, since its starting structures and spins come from semilocal functionals, and a hybrid too can misplace such a shell. The search stops at a charge of −4, though the defect may have room for more electrons. So a level may be missing where the Fermi level is high.", "These further numbers aren't settled. States at a charge of −2, −3 and −4 aren't counted, since a rearrangement reached the far half of the cell before the hybrid's own relaxation. If they are counted, then by HSE06's own states, at +2, +1, 0, −1, −2, −3 and −4, (0/−2) lies 0.89 eV below the conduction-band bottom, (−2/−4) lies 0.72 eV below the conduction-band bottom and the uncounted state at a charge of −3 misses being stable by 0.17 eV.", "This Zr has no valence electron left to give once the defect's charge is 0, so at +2 the further holes are on the host's atoms.", "Only the nearest neighbours are listed, so longer bonds may be left out."], "on DD-RSH-CAM": ["The defect's levels aren't settled, since at a charge of −2, −3 and −4 a rearrangement reached the far half of the cell. Started from the same rearrangement, the perfect supercell gains nothing that matters in PBEsol, so the rearrangement is the defect's own, and reaches too far for this cell. The study goes on without counting those runs of the defect, so none of the numbers below is settled.", "Our DFT code then relaxed the perfect cell and eleven of the defect's structures in DD-RSH-CAM, on the same lattice. The perfect cell's atoms moved by up to 0.02 Å, which gained 0.02 eV, and the defect's structures were given the same moves beforehand. The valence-band top and the gap of 7.35 eV are DD-RSH-CAM's by our DFT code for the crystal's own cell, whose atoms were relaxed likewise, but on a k-mesh and with its symmetry kept. That narrowed the gap by 0.01 eV. DD-RSH-CAM's share of exact exchange falls from 100% at short range to 21% at long range, which is the inverse of the crystal's electronic permittivity, and is half way between at 0.3 Å. Where a band edge is made of d levels whose shell isn't full, DD-RSH-CAM's gap can be far too wide: by 1 to 3 eV in the monoxides from MnO to NiO (Liu et al., 2020, J. Phys.: Condens. Matter 32, 015502). In our tests it is 0.7 eV too wide in TiO₂, whose shell is empty, and in LiCoO₂, whose cobalt has no moment, it is 6.5 eV where HSE06 gives 4.2.", "At each structure's end our DFT code searched for a lower electronic state, with the net spin free. The atoms were held in that search, so it can miss a state that is lower only once they have moved. For the states that count it found none more than 0.03 eV lower.", "Its levels in DD-RSH-CAM aren't settled, since not every run finished soundly.", "Counting from the valence-band top, the study from r²SCAN's energies, in HSE06's gap of 6.4 eV, has (+2/0) at 1.16 eV; (0/−4) at 5.49 eV. That puts (+2/0) 5.21 eV and (0/−4) 0.88 eV below HSE06's conduction-band bottom.", "These further numbers aren't settled. States at a charge of −2, −3 and −4 aren't counted, since a rearrangement reached the far half of the cell before the hybrid's own relaxation. A state at a charge of −3 isn't counted, since in the hybrid even the atoms far from the defect moved a long way. If they are counted, then by DD-RSH-CAM's own states, at +2, +1, 0, −1, −2, −3 and −4, the metastable (+1/0) lies 1.25 eV above the valence-band top, (+2/0) lies 2.02 eV above the valence-band top, (0/−2) lies 1.20 eV below the conduction-band bottom, (−2/−3) lies 1.16 eV below the conduction-band bottom, (−3/−4) lies 0.94 eV below the conduction-band bottom and the uncounted state at a charge of −3 misses being stable by 0.26 eV."]}, "run_times": ["HSE06 single point, with a search for lower states, in our DFT code, 2 runs (60 atoms): 285 to 362 s each on 8 vCPUs (AMD EPYC).", "HSE06 relaxation, with a search for lower states, in our DFT code, 13 runs (60 atoms): 189 to 1,402 s each on 8 vCPUs (AMD EPYC, Intel Xeon).", "HSE06 band edges of the host in our DFT code (6 atoms): 10 s on 16 vCPUs (AMD EPYC).", "HSE06 relaxation of the host's own cell in our DFT code (6 atoms): 26 s on 8 vCPUs (Intel Xeon).", "HSE06 band edges of the host in our DFT code (6 atoms): 33 s on 8 vCPUs (Intel Xeon).", "DD-RSH-CAM single point, with a search for lower states, in our DFT code (60 atoms): 470 s on 8 vCPUs (AMD EPYC).", "DD-RSH-CAM relaxation, with a search for lower states, in our DFT code, 12 runs (60 atoms): 292 to 3,461 s each on 8 vCPUs (AMD EPYC, Intel Xeon).", "DD-RSH-CAM band edges of the host in our DFT code (6 atoms): 11 s on 16 vCPUs (AMD EPYC).", "DD-RSH-CAM relaxation of the host's own cell in our DFT code (6 atoms): 35 s on 8 vCPUs (AMD EPYC).", "DD-RSH-CAM band edges of the host in our DFT code (6 atoms): 24 s on 8 vCPUs (AMD EPYC)."]}